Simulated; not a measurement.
{"formula": "BaAu4Al4", "space_group": "I4/m", "property": "electric field gradients and quadrupole couplings", "method": {"name": "r²SCAN", "program": "dft", "known_error": "These runs use's own PAW data, which differ from the ground state's."}, "notes": ["The gradients are for atoms at rest. Vzz is the tensor's principal value of largest size. A coupling is the size of eQVzz/h, for the isotope's tabulated quadrupole moment Q (Stone, IAEA, INDC(NDS)-0833, 2021).", "Spin–orbit coupling is left out, which can move the gradients at and beside Au. In our tests it moved some heavy elements' by next to nothing, and Bi's in Bi₂Se₃ by over half."], "caution": "Some of these results are doubtful; see the notes after them.", "values": {"sites": {"Ba": {"Vzz_1e21_V_per_m2": 10.8, "asymmetry": 0.0, "isotope": "137Ba", "quadrupole_coupling_size_MHz": 61.6, "highest_NQR_line_MHz": 30.8}, "Au": {"Vzz_1e21_V_per_m2": 33.7, "asymmetry": 0.24, "Vzz_axis": "at right angles to c", "isotope": "197Au", "quadrupole_coupling_size_MHz": 446, "highest_NQR_line_MHz": 225}, "Al": {"Vzz_1e21_V_per_m2": 1.37, "asymmetry": 0.86, "isotope": "27Al", "quadrupole_coupling_size_MHz": 4.87, "highest_NQR_line_MHz": 1.32}}}, "structure": {"cell": {"a": 8.929, "c": 4.764}, "sites": [["Ba", "2a", 0, 0, 0], ["Au", "8h", 0.1951, 0.3304, 0], ["Al", "8h", 0.1139, 0.6064, 0]], "relaxed_in": "r²SCAN", "starting_structure": "a calculated one from the Alexandria database"}, "ground_state": {"method": "r²SCAN", "program": "dft", "energy_above_hull_meV_per_atom": 0, "magnetic_order": "none"}, "notes_on_the_results": {"notes": ["By Löwdin's projections in the DFT code, Au's d orbitals hold 9.59 electrons, and dxy + dx²−y² − (dxz + dyz)/2 − dz² is −0.11, with z along the axis of Vzz. These counts move charge from anions to cations, so they compare only between sites with like neighbours, and to about 0.03 electron. A positive imbalance makes Vzz more positive, but uneven p orbitals, which aren't counted, often outweigh it.", "The gradient at Au is less sure than the known error says. Those of linear gold(I) were 11 to 38% too small, and those of square-planar gold(III) up to 1.9 mm/s off, most of all where the measured one is near zero.", "At Ba and Al, a coarser mesh of k-points may change the gradient by up to a quarter, or by 0.04 × 10²¹ V/m² where it is small.", "Where the asymmetry is near 1, Vzz's sign and axis say little."]}, "run_times": {"this_property": ["r²SCAN single point with electric field gradients (9 atoms, 2,187 k-points): 1.8 min on 4 vCPUs (Intel Xeon).", "r²SCAN single point with electric field gradients on a coarser k-mesh as a check (9 atoms, 1,029 k-points): 22 s on 4 vCPUs (Intel Xeon).", "r²SCAN single point (9 atoms, 648 k-points): 11 s on 16 vCPUs (AMD EPYC).", "Together these used 12 vCPU-minutes."]}}